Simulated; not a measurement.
{"formula": "C7H5ON", "space_group": "P-1", "property": "effective masses", "method": {"name": "r²SCAN+rVV10 without spin–orbit coupling or phonons, as the bare bands' conductivity masses, averaged over each edge's carriers at 300 K", "program": "The DFT code and BoltzTraP2 26.3.1"}, "notes": ["A carrier's mass is the harmonic mean over directions.", "The distance to the next band is the least at one k-point, among the states within 0.1 eV of the edge.", "A density-of-states mass gives the effective density of states at 300 K, and can lie under the conductivity mass where a band isn't parabolic.", "Values are capped at 50 mₑ. A heavier mass is only rough, and the interpolation's noise can make it far too light.", "Coordinates of k are in the reciprocal axes of the conventional cell.", "The remaining notes are on the crystal's structure and ground state.", "In a crystal of molecules, the gap in r²SCAN+rVV10 was typically 35 to 45% narrower than by G₀W₀ in our tests."], "caution": "Some of these results are doubtful; see the notes after them.", "values": {"electron_mass_mₑ": 1.9, "electron_masses_by_direction_mₑ": {"at 24° from the normal to the ab plane": 0.76, "at 16° from [101]": 5.2, "at 20° from [1−10]": 11}, "electron_density_of_states_mass_mₑ": 3.2, "effective_density_of_conduction_states_at_300_K_per_cm3": 1.4e+20, "conduction_bottom_at": "zone-boundary point k = (0.5, 0.5, 0)", "distance_to_the_next_conduction_band_eV": 0.17, "hole_mass_mₑ": 17, "hole_masses_by_direction_mₑ": {"at 10° from b": 10, "at 14° from the normal to the bc plane": 18, "normal to the ab plane": "over 50"}, "hole_density_of_states_mass_mₑ": 12, "effective_density_of_valence_states_at_300_K_per_cm3": 1e+21, "valence_top_at": "zone-boundary point k = (0.5, 0, 0.5)", "distance_to_the_next_valence_band_eV": 0.0}, "structure": {"cell": {"a": 6.46, "b": 7.08, "c": 7.288, "alpha": 70.53, "beta": 74.62, "gamma": 67.33}, "sites": [["C", "2i", 0.1952, 0.2856, 0.1741], ["C", "2i", 0.1971, 0.1536, 0.3636], ["C", "2i", 0.2388, 0.4749, 0.1275], ["C", "2i", 0.2442, 0.2156, 0.5072], ["C", "2i", 0.2455, 0.0829, 0.7023], ["C", "2i", 0.2857, 0.5357, 0.2722], ["C", "2i", 0.2891, 0.4051, 0.4636], ["H", "2i", 0.1637, 0.2381, 0.0601], ["H", "2i", 0.1709, 0.0027, 0.3984], ["H", "2i", 0.2391, 0.5766, -0.0214], ["H", "2i", 0.3049, 0.8033, 0.0989], ["H", "2i", 0.3235, 0.4514, 0.5768], ["O", "2i", 0.3286, 0.7179, 0.2341], ["N", "2i", 0.2459, 0.9743, 0.861]], "relaxed_in": "r²SCAN+rVV10", "starting_structure": "a measured one from the Crystallography Open Database"}, "ground_state": {"method": "r²SCAN+rVV10", "program": "dft", "energy_above_hull_meV_per_atom": 260, "magnetic_order": "none"}, "notes_on_the_results": {"notes": ["Holes, whose edge lies at the zone-boundary point k = (0.5, 0, 0.5): 10.0 mₑ at 10° from b, 18.3 at 14° from the normal to the bc plane and 53 normal to the ab plane, with a harmonic mean of 17.3. Their density-of-states mass, with all bands and valleys, is 12.0 mₑ. At the edge's own wavevector, the next band lies 0.21 eV lower. Among the states within 0.1 eV of the edge, that vertical distance falls to zero.", "The remaining notes are on the crystal's structure and ground state.", "Its volume ends 7% smaller than in the measured structure from which it began. The calculation leaves out thermal and zero-point expansion."], "on_the_method": {"known_error": "We have no test on crystals of molecules or on bands as narrow as its holes', whose masses depend strongly on the functional, and whose real carriers often hop as small polarons."}}, "run_times": {"this_property": ["r²SCAN+rVV10 single point with band energies, 5 runs (28 atoms, 36 k-points): from 9 s (bands at 106 k-points) to 13 s (bands at 320 k-points) on 16 vCPUs (AMD EPYC), summing to 52 s.", "BoltzTraP2, band interpolation and Boltzmann transport (28 atoms, 4 bands, 634 irreducible k-points): 8 s on 4 vCPUs (AMD EPYC).", "Together these used 14 vCPU-minutes."]}}